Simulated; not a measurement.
{"formula": "Mg2BN2Br", "space_group": "C2/c", "property": "band gap under pressure", "method": {"name": "r²SCAN, from cells of slightly less and more volume with the shape and atoms relaxed, at 0 K", "program": "dft", "known_error": "In our tests of r²SCAN on nine mostly stiff crystals without moments, the gap's dE/d ln V was on average 1.0 eV from the measured one and its dE/dP 7 meV per GPa, though a soft crystal's error per GPa can be many times that."}, "notes": ["The remaining notes are on the crystal's structure and ground state.", "The gap in r²SCAN is typically 20 to 30% too narrow, by our tests."], "structure": {"cell": {"a": 9.143, "b": 6.618, "c": 6.49, "beta": 109.36}, "sites": [["Mg", "8f", 0.2421, 0.1029, 0.1637], ["B", "4e", 0, 0.8869, 0.25], ["N", "8f", 0.1549, 0.1126, 0.822], ["Br", "4e", 0, 0.3693, 0.25]], "relaxed_in": "r²SCAN", "starting_structure": "a calculated one from the Materials Project"}, "values": {"gap_slope_with_pressure_meV_per_GPa": 55.4, "gap_slope_with_log_volume_eV": -3.88, "least_direct_gap_slope_with_log_volume_eV": -4.05, "hydrostatic_bulk_modulus_GPa": 70.0}, "ground_state": {"method": "r²SCAN", "program": "dft", "energy_above_hull_meV_per_atom": 6, "band_gap_eV": 3.97, "magnetic_order": "none"}, "notes_on_the_results": {"notes": ["With 2% less and more volume (steps of 0.02 in ln V), and the shape and atoms relaxed, the pressure changes by +1.44 and −1.36 GPa, which is a bulk modulus of 70.0 GPa. Each 1% of volume changes a by 0.15%, b by 0.19% and c by 0.56%, and the angles too.", "The r²SCAN gap changes by +77 meV when squeezed and by −78 meV when stretched, so dE/d ln V is −3.88 eV and dE/dP is 55.4 meV per GPa.", "The least direct gap changes by +80 meV when squeezed and by −82 meV when stretched, so its dE/d ln V is −4.05 eV and its dE/dP is 57.9 meV per GPa."]}, "run_times": {"this_property": ["r²SCAN relaxation in a fixed cell, 9 runs (12 atoms, 192 k-points): from 6 s (1 step) to 14 s (5 steps) on 16 vCPUs (AMD EPYC), summing to 94 s.", "r²SCAN single point with band energies, 3 runs (12 atoms, 48 k-points, bands at 61 k-points): 10 s each on 4 vCPUs (AMD EPYC), summing to 30 s.", "Together these used 27 vCPU-minutes."]}}